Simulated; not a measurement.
{"formula": "Ca3W2Si3O12", "space_group": "Ia-3d", "property": "magnetic ground state among collinear orders", "method": {"name": "r²SCAN+U (U = 3 eV on W)", "program": "dft", "known_error": "On oxides and halides with a U in our tests, it told rightly whether a magnet has a net moment or is an antiferromagnet in 158 of 184, missed measured ordered moments by 0.3 μB on average, and gave an order to 10 of 11 that really have none. Its competing phases and elements may have used any of our builds. Put on one zero, their energies agreed within 0.13 meV per atom in nine of ten, but about one magnetic run in fifty ended in another state."}, "notes": ["The moments are spins alone, and a site's is that within a sphere whose radius is about 0.4 of its atom's shortest bond. That holds only a third to three quarters of a 4d or 5d ion's spin.", "The values with spin–orbit coupling rest on a further run, with no atom moved and the spins started along c. All the others leave it out.", "The gap in r²SCAN+U may be too narrow, but a U on Mo or W can also open a gap in a crystal that is really a metal.", "The magnetic orders were compared without spin–orbit coupling, which is strong on W, and can change which is lowest."], "caution": "Some of these results are doubtful; see the notes after them.", "values": {"magnetic_order": "antiferromagnetic", "kind_of_order_is_decided_in_this_method": true, "net_moment_μB_per_formula_unit": 0.0, "site_moments_μB": {"W": [1.52, -1.52]}, "with_spin_orbit": {"sizes_of_spin_moments_μB": {"W": 1.49}}, "without_it_on_the_same_k_points": {"sizes_of_spin_moments_μB": {"W": 1.52}}, "list_of_orders": [{"order": "the ground state's order (spins opposed in all of the W–W pairs at 5.33 Å and none at 6.15 Å)", "energy_meV_per_magnetic_atom": -6.6}, {"order": "spins opposed in 3/4 of the W–W pairs at 5.33 Å and 1/4 at 6.15 Å", "energy_meV_per_magnetic_atom": -4.8}, {"order": "spins opposed in 5/8 of the W–W pairs at 5.33 Å and half at 6.15 Å", "energy_meV_per_magnetic_atom": -4.3}, {"order": "spins opposed in half of the W–W pairs at 5.33 Å and 2/3 at 6.15 Å", "energy_meV_per_magnetic_atom": -3.5}, {"order": "parallel spins", "energy_meV_per_magnetic_atom": 0}]}, "structure": {"cell": {"a": 12.303}, "sites": [["Ca", "24c", 0.125, 0, 0.25], ["W", "16a", 0, 0, 0], ["Si", "24d", 0.375, 0, 0.25], ["O", "96h", 0.0412, 0.0517, 0.66]], "relaxed_in": "r²SCAN+U (U = 3 eV on W)", "starting_structure": "a calculated one from the Alexandria database"}, "ground_state": {"method": "r²SCAN+U", "program": "dft", "energy_above_hull_meV_per_atom": 51}, "notes_on_the_results": {"notes": ["By their coarse meshes of k-points, the list's energies can be several meV off.", "The lowest calculated mixture of competing phases rests on the fitted energy of W, with which that metal's compounds are usually off by 0.1 eV for each of its atoms, and seldom by over 0.3. Alloys and other metal-rich compounds of W are left out in r²SCAN+U, and one of them might lower the mixture.", "Spins are opposed in all of the W–W pairs at 5.33 Å and in none at 6.15 Å. The spins form alternating (100) layers, 3.1 Å apart.", "This is the lowest state found from 16 collinear starts. The list's distances and energies, per W, are from rougher runs with fewer k-points, on the structure relaxed from parallel spins. With the full k-points, and relaxed only where that promised a gain, this state lies 6.6 meV per W below parallel spins. Relaxing this order promised next to no gain, so its structure is the one to which the parallel start relaxed. The list leaves out further states, from −3.3 up."]}}